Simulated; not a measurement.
{"formula": "Cs2GdYO4", "space_group": "P-3m1", "property": "altermagnetism and spin splitting", "method": {"name": "r²SCAN", "program": "dft", "known_error": "Its classing of a given order agreed with a second analysis for all 137 antiferromagnets in our tests, so it is as sure as the calculated order and structure."}, "notes": ["These values belong to the calculated collinear order, which may well not be the real one, and another order would have others.", "The remaining notes are on the crystal's structure and ground state.", "The gap in r²SCAN is typically 20 to 30% too narrow, by our tests.", "r²SCAN can choose the wrong magnetic order, or give one to a crystal that really has none."], "structure": {"cell": {"a": 3.561, "c": 13.677}, "sites": [["Cs", "2d", "1/3", "2/3", 0.2511], ["Gd", "1a", 0, 0, 0], ["Y", "1b", 0, 0, 0.5], ["O", "2d", "1/3", "2/3", 0.5815], ["O", "2d", "1/3", "2/3", 0.9158]], "relaxed_in": "r²SCAN", "starting_structure": "a calculated one from the Open Quantum Materials Database"}, "values": {"is_altermagnet": false, "largest_spin_moment_within_a_sphere_μB": 6.87}, "ground_state": {"method": "r²SCAN", "program": "dft", "energy_above_hull_meV_per_atom": 2, "magnetic_order": "antiferromagnetic"}, "notes_on_the_results": {"notes": ["In the calculated order, spins are opposed in 2/3 of the Gd–Gd pairs at 3.56 Å. The real crystal's pattern can be another.", "It isn't an altermagnet, since a translation takes one spin's atoms to the other's, which makes the two spins' bands the same at every k-point. None of the orders that were searched is one."]}}